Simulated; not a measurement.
{"formula": "FrK2PtO2", "space_group": "Pnnm", "property": "band gap", "method": {"name": "HSE06, without phonons or spin–orbit coupling", "program": "dft", "known_error": "In our one test on a magnet of a 4d or 5d metal HSE06's gap was about 2 eV wider than the measured one, and in 44 magnetic insulators of 3d metals it missed by 0.7 eV on average."}, "notes": ["The least direct gap is taken within one spin.", "HSE06's band edges were sought on its k-mesh, at points where the ground state's bands lie at or near their edges, and where its own levels pointed to a narrower gap. So a place that symmetry doesn't fix is usually taken from those bands, and is only rough.", "Spin–orbit coupling, which is left out, may change this gap.", "Coordinates of k are in the reciprocal axes of the conventional cell.", "The remaining notes are on the crystal's structure and ground state.", "Nearly all the compounds of Fr from which the hull is built are copies of like elements' compounds, so a missing competing phase is likelier than usual.", "The magnetic orders were compared without spin–orbit coupling, which is strong on Pt, and can change which is lowest.", "r²SCAN can choose the wrong magnetic order, or give one to a crystal that really has none."], "caution": "Some of these results are doubtful; see the notes after them.", "structure": {"cell": {"a": 6.087, "b": 10.478, "c": 4.719}, "sites": [["Fr", "2a", 0, 0, 0], ["K", "4g", 0.4469, 0.2191, 0], ["Pt", "2c", 0, 0.5, 0], ["O", "4g", 0.2096, 0.6394, 0]], "relaxed_in": "r²SCAN", "starting_structure": "a guess, made by putting other elements into another crystal's structure, with its cell estimated from like compounds, by learned potentials and a fit to DFT's volumes"}, "values": {"band_gap_eV": 1.62, "gap_type": "indirect, but nearly direct", "valence_top_at": "near k = (0, 0, 0.29)", "conduction_bottom_at": "Γ", "least_direct_gap_eV": 1.64, "least_direct_gap_at": "Γ", "band_gap_with_spin_orbit_eV": null, "sizes_of_the_largest_moments_within_atomic_spheres_μB": {"Pt": 0.43, "O": 0.21}}, "ground_state": {"method": "r²SCAN", "program": "dft", "energy_above_hull_meV_per_atom": 0, "band_gap_eV": 0.31, "band_gap_with_spin_orbit_eV": 0.31, "magnetic_order": "ferromagnetic", "kind_of_order_is_decided_in_this_method": false}, "notes_on_the_results": {"notes": ["Both edges belong to the minority spin.", "HSE06 can hold up moments and open a false gap in a compound of a 4d or 5d metal that is really a metal, as many ruthenates and molybdates are.", "HSE06 with spin–orbit coupling isn't set up here for magnets. The change that the coupling makes in r²SCAN would leave a gap of 1.62 eV, but what it does to this partly filled shell there needn't hold in HSE06.", "The remaining notes are on the crystal's structure and ground state.", "The magnetic order is undecided, since the lowest states are too close to rank with confidence.", "The gap depends on the order: in r²SCAN and on the same k-points, another state, with opposed spins and no net moment, has a gap that is 0.05 eV wider."]}, "run_times": {"this_property": ["HSE06 single point with band energies (12 atoms, 30 k-points, bands at 9 k-points, spin-polarised): 26 s on 32 vCPUs (Intel Xeon)."]}}